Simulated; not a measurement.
{"formula": "CaBi2RuO6", "space_group": "C2", "property": "infrared spectrum", "method": {"name": "r²SCAN, from the harmonic vibrations at Γ and the Born charges, with those charges from Berry phases, and with the electronic permittivity in HSE06", "program": "dft", "known_error": "In our tests of r²SCAN on 200 measured infrared and Raman lines of 41 crystals, half of the frequencies were within 1.6% and nine in ten within 7%, soft ones worst, but no intensity was compared with a measurement; none of those tests was on a magnet."}, "notes": ["In our tests HSE06's electronic permittivity was 5% below the measured one in MnO, and 7 to 25% below PBEsol+U's in four oxides.", "By symmetry, the optical modes are 13A + 14B, seen in both Raman and infrared spectra.", "Only a few kinds of bond are examined in naming a mode's motion, so it may also stretch others.", "The magnetic order has less symmetry than the atoms, and the modes are averaged over its domains, so any splitting that it causes is left out.", "The lines are at their harmonic, transverse frequencies. Stability away from Γ wasn't calculated. Intensities are areas, averaged over directions and for a mole of the formula as it's written. A relative one has the largest as 100. Brackets give the direction of the field that is absorbed. Only the main shares of the kinetic energy are given.", "r²SCAN can greatly overstate the polar distortion of a salt of Pb or Bi, and the frequencies and the static permittivity may then be well off.", "The values leave out spin–orbit coupling.", "The remaining notes are on the crystal's structure and ground state.", "The magnetic orders were compared without spin–orbit coupling, which is strong on Ru, and can change which is lowest.", "r²SCAN can choose the wrong magnetic order, or give one to a crystal that really has none."], "caution": "The crystal's structure or ground state is in some doubt; see the notes after the results.", "structure": {"cell": {"a": 9.793, "b": 5.651, "c": 6.013, "beta": 122.76}, "sites": [["Ca", "2a", 0, 0, 0], ["Bi", "4c", 0.2404, 0.0406, 0.6971], ["Ru", "2b", 0, 0.4852, 0.5], ["O", "4c", 0.0726, 0.7205, 0.3312], ["O", "4c", 0.082, 0.2517, 0.3394], ["O", "4c", 0.2183, 0.4445, 0.8124]], "relaxed_in": "r²SCAN", "starting_structure": "a calculated one from the Alexandria database"}, "values": {"infrared_active_lines": 27, "strongest_line_cm-1": 384, "its_intensity_km_per_mol": 1564, "total_intensity_km_per_mol": 9130, "highest_polar_longitudinal_frequency_cm-1": 643, "lines": [{"frequency_cm-1": 41, "symmetry": "B (⊥ b)", "relative_intensity": 14, "raman_active": true, "kinetic_energy": "Bi 74%"}, {"frequency_cm-1": 69, "symmetry": "A (∥ b)", "relative_intensity": 36, "raman_active": true, "kinetic_energy": "Bi 65%, O 22%"}, {"frequency_cm-1": 99, "symmetry": "A (∥ b)", "relative_intensity": 10, "raman_active": true, "kinetic_energy": "Bi 88%"}, {"frequency_cm-1": 115, "symmetry": "A (∥ b)", "relative_intensity": 16, "raman_active": true, "kinetic_energy": "Bi 69%, O 17%"}, {"frequency_cm-1": 127, "symmetry": "B (⊥ b)", "relative_intensity": 17, "raman_active": true, "kinetic_energy": "O 50%, Bi 26%, Ru 18%"}, {"frequency_cm-1": 154, "symmetry": "B (⊥ b)", "relative_intensity": 13, "raman_active": true, "kinetic_energy": "Bi 53%, O 21%, Ru 19%"}, {"frequency_cm-1": 183, "symmetry": "B (⊥ b)", "relative_intensity": 22, "raman_active": true, "kinetic_energy": "Ca 63%, O 29%"}, {"frequency_cm-1": 210, "symmetry": "A (∥ b)", "relative_intensity": 2, "raman_active": true, "kinetic_energy": "O 92%"}, {"frequency_cm-1": 241, "symmetry": "B (⊥ b)", "relative_intensity": 0, "raman_active": true, "kinetic_energy": "O 92%"}, {"frequency_cm-1": 252, "symmetry": "A (∥ b)", "relative_intensity": 32, "raman_active": true, "kinetic_energy": "Ca 65%, O 32%"}, {"frequency_cm-1": 255, "symmetry": "B (⊥ b)", "relative_intensity": 12, "raman_active": true, "kinetic_energy": "O 44%, Ru 30%, Ca 22%"}, {"frequency_cm-1": 269, "symmetry": "A (∥ b)", "relative_intensity": 4, "raman_active": true, "kinetic_energy": "O 92%"}, {"frequency_cm-1": 286, "symmetry": "B (⊥ b)", "relative_intensity": 35, "raman_active": true, "kinetic_energy": "Ca 73%, O 24%"}, {"frequency_cm-1": 305, "symmetry": "A (∥ b)", "relative_intensity": 11, "raman_active": true, "kinetic_energy": "O 50%, Ru 36%"}, {"frequency_cm-1": 315, "symmetry": "A (∥ b)", "relative_intensity": 0, "raman_active": true, "kinetic_energy": "O 94%"}, {"frequency_cm-1": 319, "symmetry": "B (⊥ b)", "relative_intensity": 11, "raman_active": true, "kinetic_energy": "O 93%"}, {"frequency_cm-1": 359, "symmetry": "B (⊥ b)", "relative_intensity": 21, "raman_active": true, "kinetic_energy": "O 51%, Ru 40%"}, {"frequency_cm-1": 384, "symmetry": "B (⊥ b)", "relative_intensity": 100, "raman_active": true, "kinetic_energy": "O 82%, Ru 15%"}, {"frequency_cm-1": 407, "symmetry": "A (∥ b)", "relative_intensity": 4, "raman_active": true, "kinetic_energy": "O 98%"}, {"frequency_cm-1": 449, "symmetry": "A (∥ b)", "relative_intensity": 23, "raman_active": true, "kinetic_energy": "O 95%"}, {"frequency_cm-1": 467, "symmetry": "B (⊥ b)", "relative_intensity": 76, "raman_active": true, "kinetic_energy": "O 87%", "motion": "stretches Ru–O"}, {"frequency_cm-1": 515, "symmetry": "B (⊥ b)", "relative_intensity": 20, "raman_active": true, "kinetic_energy": "O 94%"}, {"frequency_cm-1": 516, "symmetry": "A (∥ b)", "relative_intensity": 54, "raman_active": true, "kinetic_energy": "O 86%", "motion": "stretches Ru–O"}, {"frequency_cm-1": 524, "symmetry": "A (∥ b)", "relative_intensity": 2, "raman_active": true, "kinetic_energy": "O 99%", "motion": "stretches Ru–O"}, {"frequency_cm-1": 528, "symmetry": "B (⊥ b)", "relative_intensity": 39, "raman_active": true, "kinetic_energy": "O 92%", "motion": "stretches Ru–O"}, {"frequency_cm-1": 563, "symmetry": "B (⊥ b)", "relative_intensity": 7, "raman_active": true, "kinetic_energy": "O 98%", "motion": "stretches Ru–O"}, {"frequency_cm-1": 641, "symmetry": "A (∥ b)", "relative_intensity": 0, "raman_active": true, "kinetic_energy": "O 100%", "motion": "stretches Ru–O"}]}, "ground_state": {"method": "r²SCAN", "program": "dft", "energy_above_hull_meV_per_atom": 70, "magnetic_order": "antiferromagnetic"}, "notes_on_the_results": {"notes": ["The Born charges, as means over directions and each element's atoms, are 2.96 for Ca, 4.08 for Bi, 3.92 for Ru and −2.51 for O. A line's dipole needn't follow from the mean Born charges, since their principal values run from 2.58 to 3.68 for Ca, from 3.07 to 5.49 for Bi, from 2.78 to 5.87 for Ru and from −3.95 to −1.51 for O.", "The remaining notes are on the crystal's structure and ground state.", "The crystal's relaxation began in space group R3 with 10 atoms in the primitive cell, and didn't keep that symmetry.", "Without a U, the gap in r²SCAN of a compound with moments on an open d shell can be several times too narrow."]}, "run_times": {"this_property": ["r²SCAN finite-difference Γ-point phonons with their ground state, 2 runs (20 atoms, spin-polarised): 34 min (96 k-points) and 34 min (360 k-points) on 16 vCPUs.", "r²SCAN single point with Berry-phase polarisation, 61 runs (20 atoms, 196 k-points, spin-polarised): 24 s to 2.2 min each on 16 vCPUs, summing to 70 min.", "HSE06 single point (20 atoms, 32 k-points, spin-polarised): 82 s on 16 vCPUs (Intel Xeon).", "HSE06 DFPT permittivity and Born charges with their ground state (20 atoms, 32 k-points, spin-polarised): 68 min on 32 vCPUs (Intel Xeon).", "Together these used 73 vCPU-hours."]}}